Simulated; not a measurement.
{"formula": "BaSrZn2F8", "space_group": "I-4", "property": "point defect", "of": {"defect": "F vacancy", "site": ["F", "8g", 0.1651, 0.751, 0.828]}, "method": {"name": "r²SCAN supercell at one k-point, searched from several starting structures in PBEsol, corrected for its size, and set against HSE06's band edges", "program": "VASP 6.6.1, with our DFT code for the band edges and the permittivity, and pydefect 0.10.1 for the correction", "known_error": "Seven anion vacancies' levels were 0.6 eV from measured ones on average; formation energies were 0.5 eV off for Schottky and Frenkel pairs, nearly all in halides, and a like calculation of neutral oxygen vacancies was 0.8 eV off."}, "notes": ["Charges from +1 to −1 were calculated, in a supercell of 60 atoms whose images lie 10.6 Å apart. There, at one mean-value k-point, away from Γ, VASP relaxed five defect structures with PBEsol, and then, with r²SCAN, the best at each charge that the defect held. A relaxation stops, often at its first step in the second functional, once it is predicted to gain under 4 meV more in the first or 8 meV in the second, and that gain is counted. One that runs out of steps may have up to 50 meV left. The size correction (after Kumagai and Oba) uses a static permittivity of 7.6 to 13.2 by axis. Of two sites it is on the one that is lowest at a charge of +1, by 0.03 eV in PBEsol. Its other charges were started only there, and on another site its levels may differ.", "The remaining notes are on the crystal's structure and ground state.", "The gap of a halide in r²SCAN is typically 25 to 35% too narrow, by our tests."], "caution": "Some of these results are doubtful; see the notes after them.", "structure": {"cell": {"a": 5.549, "c": 12.07}, "sites": [["Ba", "2a", 0, 0, 0], ["Sr", "2c", 0, 0.5, 0.25], ["Zn", "2b", 0, 0, 0.5], ["Zn", "2d", 0, 0.5, 0.75], ["F", "8g", 0.1422, 0.2528, 0.4136], ["F", "8g", 0.1651, 0.751, 0.828]], "relaxed_in": "r²SCAN", "starting_structure": "a calculated one from the Alexandria database"}, "values": {"stable_charges": null, "transition_levels": null, "formation_energy_with_fermi_level_at_valence_band_top_eV": null, "formation_energy_with_fermi_level_in_mid_gap_eV": null}, "ground_state": {"method": "r²SCAN", "program": "our DFT code", "energy_above_hull_meV_per_atom": 45, "magnetic_order": "none"}, "notes_on_the_results": {"notes": ["The band edges are HSE06's, by our DFT code, 7.4 eV apart. Aligned by the mean electrostatic potential, HSE06's valence-band top lies 1.23 eV below r²SCAN's, and its conduction-band bottom 0.48 eV above r²SCAN's, whose gap is 5.71 eV with the supercell's settings. Unless it is said below, a deep level stays put while those edges move, so its depth changes by that edge's shift.", "The defect's levels aren't settled, since at a charge of −1 the whole cell rearranged. Started from the same rearrangement, the perfect supercell gains nothing that matters in PBEsol, so the rearrangement is the defect's own, and reaches too far for this cell.", "The study goes on without counting those runs of the defect, so none of the numbers below is settled. That leaves no calculated state at a charge of −1, though one there may be stable. It may lie far lower, so any formation energy below may be far too high, and any charge beyond those that were calculated is a guess. As the Fermi level rises through the gap, the defect's charge goes from +1 to 0. (+1/0) lies 5.82 eV above the valence-band top and 1.60 eV below the conduction-band bottom. A missing state could only deepen the donor level.", "At a charge of +1, its nearest Zn (at first 1.91 Å away) moves about 0.8 Å outwards. At a charge of 0, with one unpaired electron and 61% of the atoms' spin on one Zn, its nearest Zn (at first 1.91 Å away) moves about 0.25 Å inwards.", "Formation energy, not settled: −0.32 eV with the Fermi level in mid-gap (−4.04 eV at the valence-band top and 1.79 eV at the conduction-band bottom), under the conditions of growth that favour the defect most, with a chemical potential, counted from the element at 0 K, of −3.92 eV for F, in equilibrium with elemental Zn, solid Ba₂Zn₃F₁₀ from the Materials Project and solid Ba₂Zn₇F₁₈ from the Materials Project. Under the conditions that favour it least, it costs 2.83 eV more. Where the energy is below zero, the defect would form until it had moved the Fermi level. These energies put the crystal 45 meV per atom above its competing phases of other formulas, so it is taken as level with them, which narrows the chemical potentials' range or fixes them.", "At a charge of 0 the defect can capture a hole from the valence-band top, which frees 5.82 eV. Its luminescence isn't settled, since its levels aren't, so these numbers are only for information. The atoms then move, by 10.0 amu^½ Å in mass-weighted distance, and give 2.71 eV to phonons, so the emission peaks at 3.11 eV. Of that relaxation, 0.72 eV is the correction for the cell's size, mostly for the ions' polarisation beyond it. The motion and its forces are only those within the cell. By the forces that set off that motion, the phonons' mean energy is 30 meV, and so the Huang–Rhys factor is 90. That makes the band 0.67 eV wide at half its height in the cold, and 0.93 eV at 300 K. The two states' parabolas cross 0.89 eV up, which is the classical barrier to capture without light. Any error in HSE06's gap passes into these energies.", "At a charge of −1 at least one starting structure didn't settle, or rearranged the whole cell, and is left out.", "These further numbers aren't settled. A state at a charge of −1 isn't counted, since the whole cell rearranged. If it is counted, then by r²SCAN's own states, at +1, 0 and −1, (+1/−1) lies 1.93 eV below the conduction-band bottom."]}, "run_times": {"this_property": ["Our DFT code, r²SCAN single point (12 atoms, 4×4×4 k-mesh): 15 s on 4 vCPUs (Intel Xeon).", "Our DFT code, HSE06 single point (12 atoms, 32 k-points): 21 s on 16 vCPUs (Intel Xeon).", "Our DFT code, r²SCAN single point with band energies (12 atoms, 128 k-points, bands at 4 k-points): 23 s on 4 vCPUs (Intel Xeon).", "Our DFT code, r²SCAN DFPT Γ-point phonons, permittivity and Born charges with their ground state (12 atoms, 4×4×4 k-mesh, further k-points of its own for the field's response): 33 s on 16 vCPUs (Intel Xeon).", "pydefect, finite-size charge corrections, 7 runs: 2 to 3 s each on 4 vCPUs (AMD EPYC), summing to 17 s.", "Its runs, timed or not, include those on the perfect crystal, and any on an element, but not those behind its hull of competing phases."]}}